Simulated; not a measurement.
{"formula": "Zr2Ti3Cu2", "space_group": "R3m", "property": "Bader charges", "method": {"name": "r²SCAN, with Bader's analysis of the density", "program": "our DFT code", "known_error": "In our tests on over 100 crystals, our DFT code's and VASP's mean charges of an element differed by 0.01 e in the median, and by about 0.3 e at most, in perchlorates, where our DFT code's match a calculation with all the electrons."}, "notes": ["Sites are numbered by element in the order of the structure's list, and are given only where an element's atoms differ by 0.05 e or more.", "A Bader charge is not an oxidation state: in a salt it's usually smaller, and in an alloy it also counts how the atoms share the space.", "Our own script averages the atoms' charges, and gives any maximum of the density on a bond between two like atoms of a non-metal or metalloid to those atoms.", "Electrons between the atoms, as in an electride, count as an atom's unless the density has a maximum there.", "The remaining notes are on the crystal's structure and ground state.", "r²SCAN can give a metal moments that are too large, or that the real one lacks, and can choose the wrong order."], "structure": {"cell": {"a": 4.593, "c": 19.922}, "sites": [["Zr", "3a", 0, 0, 0], ["Zr", "3a", 0, 0, 0.4332], ["Ti", "3a", 0, 0, 0.169], ["Ti", "3a", 0, 0, 0.5795], ["Ti", "3a", 0, 0, 0.8503], ["Cu", "3a", 0, 0, 0.2931], ["Cu", "3a", 0, 0, 0.7191]], "relaxed_in": "r²SCAN", "starting_structure": "a calculated one from the Open Quantum Materials Database"}, "values": {"mean_charges_e": {"Zr": 1.0, "Ti": 0.31, "Cu": -1.47}, "charges_of_unlike_sites_e": {"Zr1": 1.08, "Zr2": 0.92, "Ti1": 0.05, "Ti2": 0.84, "Ti3": 0.04}, "mean_basin_volumes_Å3": {"Zr": 17.2, "Ti": 15.6, "Cu": 20.1}}, "ground_state": {"method": "r²SCAN", "program": "our DFT code", "energy_above_hull_meV_per_atom": 75, "magnetic_order": "antiferromagnetic"}, "run_times": {"this_property": ["Our DFT code, r²SCAN single point with Bader charges (14 atoms, 432 k-points, spin-polarised): 53 s on 16 vCPUs (AMD EPYC)."]}}